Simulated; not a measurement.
{"formula": "CrNi2Ru", "space_group": "Pmmn", "property": "Mössbauer parameters", "of": {"nucleus": "99Ru"}, "method": {"name": "r²SCAN", "program": "dft", "known_error": "In our tests its isomer shifts missed 11 measured ones by 0.06 mm/s on average, of a range of 1.9."}, "notes": ["The parameters are for atoms at rest. Velocities are for the γ ray of 89.4 keV. The coupling is eQVzz, for the excited level's tabulated quadrupole moment Q of +231 mb (Stone, IAEA, INDC(NDS)-0833, 2021).", "The hyperfine field rests on the calculated magnetic order, leaves out its orbital and dipolar parts, which can be as large, and isn't given as a value. In our tests on two oxides, with parallel spins, it was 0.9 and 2.9 times the measured one.", "The isomer shift is against Ru metal, from the density at the nucleus by a straight line that is fitted to the measured shifts of 11 sites. Four of those are complex ions, which we calculated in salts of our own choice. We haven't compared this nucleus's calculated couplings with measured ones.", "The gradients are those of the magnetic state, whose order, uneven filling of the orbitals or slight distortion can give a site a gradient or an asymmetry that the structure's symmetry forbids.", "The remaining notes are on the crystal's structure and ground state.", "r²SCAN puts the magnetic metals Cr, Fe and Co too low in energy beside many of their compounds, so one that has been made can seem unstable, most of all where that element is among its competing phases.", "r²SCAN can give a metal moments that are too large, or that the real one lacks, and can choose the wrong order."], "caution": "The crystal's structure or ground state is in some doubt; see the notes after the results.", "structure": {"origin_choice": 2, "cell": {"a": 4.136, "b": 5.085, "c": 4.478}, "sites": [["Cr", "2a", 0.25, 0.25, 0.1636], ["Ni", "4e", 0.25, 0.498, 0.6549], ["Ru", "2b", 0.25, 0.75, 0.1641]], "relaxed_in": "r²SCAN", "starting_structure": "a calculated one from the Alexandria database"}, "values": {"sites": {"Ru": {"isomer_shift_mm_per_s": 0.04, "quadrupole_coupling_mm_per_s": -0.23, "Vzz_1e21_V_per_m2": -2.93, "asymmetry": 0.78, "Vzz_axis": "along a", "contact_hyperfine_field_T": null}}}, "ground_state": {"method": "r²SCAN", "program": "dft", "energy_above_hull_meV_per_atom": 54, "magnetic_order": "antiferromagnetic"}, "notes_on_the_results": {"notes": ["At Ru the calculation gives a contact hyperfine field of size 1.0 T.", "By Löwdin's projections, Ru's d orbitals hold 7.36 electrons, and dxy + dx²−y² − (dxz + dyz)/2 − dz² is −0.03, with z along the axis of Vzz. These counts move charge from anions to cations, so they compare only between sites with like neighbours, and to about 0.03 electron. A positive imbalance makes Vzz more positive, but uneven p orbitals, which aren't counted, often outweigh it.", "The remaining notes are on the crystal's structure and ground state.", "The ground state leaves out spin–orbit coupling, which is strong on Ru, and can change or remove the moments, and with them the order and any gap."]}, "run_times": {"this_property": ["r²SCAN single point with electric field gradients, 2 runs (16 atoms, spin-polarised): 38 s (448 k-points) and 90 s (990 k-points) on 16 vCPUs (AMD EPYC).", "r²SCAN single point (16 atoms, 448 k-points, spin-polarised): 48 s on 16 vCPUs (AMD EPYC).", "Together these used 47 vCPU-minutes."]}}